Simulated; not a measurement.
{"formula": "Ni4Cu3Sn", "space_group": "Pmma", "property": "orbital make-up of the electronic states", "method": {"name": "r²SCAN, with Löwdin's projections of the states", "program": "our DFT code", "known_error": "In our tests on 61 crystals, our DFT code and VASP agreed within 0.05 eV on a centre and 1 point on a share nine times in ten, but another choice of orbitals often changes a share by 10 to 60% of itself, and typically moves a centre by 0.1 eV, or by 0.3 for an early metal's d and 0.7 for a metal's p."}, "notes": ["Our DFT code projects the states on free atoms' orbitals, made orthogonal by Löwdin's method, and our own script averages over energy, so counts and shares are approximate.", "A shell's centre is the mean energy of the middle 80% of its filled states, over all its element's atoms, and its marks are the means around their 10% and 90% points. Its count includes its share of the bonds, so a formally empty shell has one too.", "Energies are from the Fermi level, and states are counted down to −12 eV, or −17 for Sn 5s and Sn 5p. A shell may have gaps between its marks, so its centre is a mean and needn't be a level. Weight in a distant band can pull a mark far out, and the centre too.", "Densities of states are of both spins, and are converged to about 5%, except beside narrow peaks and in dips. Those at the Fermi level are averaged over about 0.1 eV, so beside a steep edge they take in its tail.", "The rest of the states lies in shells that aren't named, such as most elements' outer s, or in no orbital, as between the atoms. Most metals' empty p shells aren't projected on, so their neighbours' counts and shares take in part of that weight.", "These states are calculated without spin–orbit coupling, which would split Sn 5p."], "structure": {"cell": {"a": 8.298, "b": 5.334, "c": 4.303}, "sites": [["Ni", "4g", 0, 0.2364, 0], ["Ni", "4k", 0.25, 0.2363, 0.368], ["Cu", "2c", 0, 0, 0.5], ["Cu", "2e", 0.25, 0, 0.87], ["Cu", "2f", 0.25, 0.5, 0.8987], ["Sn", "2d", 0, 0.5, 0.5]], "relaxed_in": "r²SCAN", "starting_structure": "a calculated one from the Alexandria database"}, "values": {"filled_shells": {"Ni 3d": {"electrons_per_atom": 9.0, "centre_eV": -1.61, "lower_mark_eV": -3.6, "upper_mark_eV": -0.5}, "Cu 3d": {"electrons_per_atom": 9.7, "centre_eV": -2.95, "lower_mark_eV": -4.2, "upper_mark_eV": -1.2}, "Sn 5s": {"electrons_per_atom": 1.4, "centre_eV": -8.72, "lower_mark_eV": -10.5, "upper_mark_eV": -3.2}, "Sn 5p": {"electrons_per_atom": 3.2, "centre_eV": -4.52, "lower_mark_eV": -6.9, "upper_mark_eV": -1.5}}, "states_at_the_fermi_level_per_eV_per_atom": 0.5, "mean_states_per_eV_per_atom_in_ranges_from_the_fermi_level": {"−1.5 to 0 eV": 2.01, "−0.3 to 0 eV": 0.68, "0 to 0.3 eV": 0.45, "0 to 1.5 eV": 0.36}, "shares_at_the_fermi_level_percent": {"Ni 3d": 62, "Cu 3d": 12, "Sn 5p": 7, "Sn 5s": 2, "the rest": 17}, "states_at_the_fermi_level_per_eV_per_atom_of_its_element": {"Ni 3d": 0.62, "Cu 3d": 0.16, "Sn 5s": 0.072, "Sn 5p": 0.29}}, "ground_state": {"method": "r²SCAN", "program": "our DFT code", "energy_above_hull_meV_per_atom": 58, "magnetic_order": "none"}, "notes_on_the_results": {"notes": ["Within 1.5 eV of the Fermi level the density of states, per eV and atom and averaged over about 0.1 eV, is highest (3.00) at −1.15 eV. It stays above half of that from −2.28 to −0.43 eV, which reaches beyond those 1.5 eV. Within 1.5 eV of the Fermi level it is lowest (0.28) at the upper end of that range."]}, "run_times": {"this_property": ["Our DFT code, r²SCAN single point with density of states (16 atoms, 280 k-points, 1,440-point k-mesh for the density of states): 72 s on 16 vCPUs (Intel Xeon)."]}}